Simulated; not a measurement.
{"formula": "La4Ag2Au5", "space_group": "P2/m", "property": "orbital make-up of the electronic states", "method": {"name": "r²SCAN, with Löwdin's projections of the states", "program": "our DFT code", "known_error": "In our tests on 61 crystals, our DFT code and VASP agreed within 0.05 eV on a centre and 1 point on a share nine times in ten, but another choice of orbitals often changes a share by 10 to 60% of itself, and typically moves a centre by 0.1 eV, or by 0.3 for an early metal's d and 0.7 for a metal's p."}, "notes": ["Our DFT code projects the states on free atoms' orbitals, made orthogonal by Löwdin's method, and our own script averages over energy, so counts and shares are approximate.", "A shell's centre is the mean energy of the middle 80% of its filled states, over all its element's atoms, and its marks are the means around their 10% and 90% points. Its count includes its share of the bonds, so a formally empty shell has one too.", "Energies are from the Fermi level, and states are counted down to −12 eV, or −17 for La 5d. A shell may have gaps between its marks, so its centre is a mean and needn't be a level. Weight in a distant band can pull a mark far out, and the centre too.", "Densities of states are of both spins, and are converged to about 5%, except beside narrow peaks and in dips. Those at the Fermi level are averaged over about 0.1 eV, so beside a steep edge they take in its tail.", "The rest of the states lies in shells that aren't named, such as most elements' outer s, or in no orbital, as between the atoms. Most metals' empty p shells aren't projected on, so their neighbours' counts and shares take in part of that weight.", "The d shell of La is wide enough to take in part of the neighbours' states, so its weight in the filled states and at the Fermi level can be too high.", "The f shell of La is empty in the free atom, so its count is mixed in from other states, and its weight in the filled states and at the Fermi level depends much on the projection.", "These states are calculated without spin–orbit coupling, which would split Au 5d."], "values": {"filled_shells": {"La 5d": {"electrons_per_atom": 2.2, "centre_eV": -2.58, "lower_mark_eV": -5.8, "upper_mark_eV": -0.2}, "La 4f": {"electrons_per_atom": 0.2, "centre_eV": -2.43, "lower_mark_eV": -5.5, "upper_mark_eV": -0.1}, "Ag 4d": {"electrons_per_atom": 9.8, "centre_eV": -5.14, "lower_mark_eV": -6.2, "upper_mark_eV": -4.0}, "Au 5d": {"electrons_per_atom": 9.6, "centre_eV": -4.89, "lower_mark_eV": -5.9, "upper_mark_eV": -3.9}}, "states_at_the_fermi_level_per_eV_per_atom": 0.67, "mean_states_per_eV_per_atom_in_ranges_from_the_fermi_level": {"−1.5 to 0 eV": 0.42, "−0.3 to 0 eV": 0.65, "0 to 0.3 eV": 0.64, "0 to 1.5 eV": 0.97}, "shares_at_the_fermi_level_percent": {"La 5d": 59, "La 4f": 7, "Au 5d": 4, "Ag 4d": 1, "the rest": 29}, "states_at_the_fermi_level_per_eV_per_atom_of_its_element": {"La 5d": 1.08, "La 4f": 0.14, "Ag 4d": 0.042, "Au 5d": 0.057}}, "structure": {"cell": {"a": 8.09, "b": 3.896, "c": 8.899, "beta": 92.72}, "sites": [["La", "2m", 0.2167, 0, 0.3564], ["La", "2m", 0.2672, 0, 0.8703], ["Ag", "2n", 0.4229, 0.5, 0.6253], ["Au", "1b", 0, 0.5, 0], ["Au", "2n", 0.086, 0.5, 0.6416], ["Au", "2n", 0.3778, 0.5, 0.1199]], "relaxed_in": "r²SCAN", "starting_structure": "a calculated one from the Alexandria database"}, "ground_state": {"method": "r²SCAN", "program": "our DFT code", "energy_above_hull_meV_per_atom": 63, "magnetic_order": "none"}, "notes_on_the_results": {"notes": ["Within 1.5 eV of the Fermi level the density of states, per eV and atom and averaged over about 0.1 eV, is highest (2.10) at the upper end of that range. Within 1.5 eV of the Fermi level it is lowest (0.18) at the lower end of that range."]}, "run_times": {"this_property": ["Our DFT code, r²SCAN single point with density of states (11 atoms, 180 k-points, 1,088-point k-mesh for the density of states): 1.7 min on 16 vCPUs (Intel Xeon)."]}}